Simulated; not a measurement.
{"formula": "NiIrSbO6", "space_group": "P4_2nm", "property": "dielectric response", "method": {"name": "r²SCAN+U (U = 2.4 eV on Ni) finite displacements for the vibrations and the Born charges, by forces and Berry phases, and HSE06 perturbation theory for the electronic permittivity, at 0 K, in its magnetic order", "program": "dft", "known_error": "In our tests of this method on magnetic insulators in which HSE06 gave a value, most of them with a U, the electronic permittivity was typically 5% from the measured one (12 crystals, whose mean errors reached 10%), and the static one typically 7% (15, many measured at room temperature, whose mean errors reached 21%), but no tested crystal had a moment on a 4d or 5d metal."}, "notes": ["Perturbation theory here doesn't take r²SCAN with spin, so the electronic permittivity is HSE06's, on the same structure.", "The indices and the reflectance, at normal incidence, hold well below the gap and above the vibrations, and the polarisability is by Clausius and Mossotti's relation. A single permittivity is a mean over directions, and the single index and the reflectance follow from the mean electronic permittivity. The principal indices are listed lowest first, and the birefringence is their spread.", "Tensors have x along a and y in the plane of a and b, and a Born tensor is that of the atom at its site's listed position, with a row for each direction of the field. An element's sites are numbered in the structure's order.", "The listed frequencies are harmonic, at Γ and transverse, with each degenerate set given once. Stability away from Γ wasn't calculated.", "The static permittivity is for a cell that keeps its shape, so it leaves out any part from a piezoelectric strain.", "The values leave out spin–orbit coupling.", "The remaining notes are on the crystal's structure and ground state.", "The magnetic orders were compared without spin–orbit coupling, which is strong on Ir, and can change which is lowest.", "r²SCAN+U can choose the wrong magnetic order, or give one to a crystal that really has none."], "caution": "Some of these results are doubtful; see the notes after them.", "values": {"static_permittivity": 14.9, "electronic_permittivity": 6.75, "ionic_permittivity": 8.13, "refractive_index": 2.6, "principal_refractive_indices": [2.551, 2.551, 2.691], "birefringence": 0.14, "reflectance_below_the_gap": 0.197, "electronic_polarisability_Å3_per_formula_unit": 15.3, "static_permittivity_tensor": [[15.6, 0, 0], [0, 15.6, 0], [0, 0, 13.4]], "electronic_permittivity_tensor": [[6.51, 0, 0], [0, 6.51, 0], [0, 0, 7.24]], "born_charges_e": [{"site": "Ni", "mean": 2.04, "tensor": [[1.96, -0.25, 0], [-0.25, 1.96, 0], [0, 0, 2.21]]}, {"site": "Ir", "mean": 5.66, "tensor": [[5.69, -1.68, 0], [-1.68, 5.69, 0], [0, 0, 5.6]]}, {"site": "Sb", "mean": 5.85, "tensor": [[5.66, -0.44, 0], [-0.44, 5.66, 0], [0, 0, 6.23]]}, {"site": "O1", "mean": -1.89, "tensor": [[-1.52, -0.37, -0.86], [-0.37, -1.52, -0.86], [-0.36, -0.36, -2.63]]}, {"site": "O2", "mean": -2.34, "tensor": [[-2.16, -0.8, 0.56], [-0.8, -2.16, 0.56], [1.11, 1.11, -2.7]]}, {"site": "O3", "mean": -2.55, "tensor": [[-2.98, -1.73, -0.62], [-1.73, -2.98, -0.62], [-0.29, -0.29, -1.69]]}], "infrared_active_frequencies_cm-1": [107, 153, 218, 236, 271, 282, 288, 288, 298, 324, 487, 508, 519, 536, 549, 577, 584, 648, 650, 660, 718, 769], "permittivity_that_each_adds": [0.12, 0.23, 1.02, 0.0, 0.02, 0.22, 0.06, 0.01, 1.02, 1.54, 0.01, 1.69, 0.05, 0.05, 0.06, 1.24, 0.01, 0.71, 0.02, 0.01, 0.02, 0.03], "other_optical_frequencies_cm-1": [117, 167, 208, 235, 274, 275, 337, 368, 384, 545, 590, 627, 660, 719, 780], "highest_polar_longitudinal_frequency_cm-1": 782}, "structure": {"cell": {"a": 4.574, "c": 9.334}, "sites": [["Ni", "2a", 0, 0, 0], ["Ir", "2a", 0, 0, 0.3356], ["Sb", "2a", 0, 0, 0.6685], ["O", "4c", 0.1909, 0.1909, 0.4981], ["O", "4c", 0.1934, 0.1934, 0.1701], ["O", "4c", 0.2015, 0.2015, 0.8314]], "relaxed_in": "r²SCAN+U (U = 2.4 eV on Ni)", "starting_structure": "a calculated one from the Alexandria database"}, "ground_state": {"method": "r²SCAN+U", "program": "dft", "energy_above_hull_meV_per_atom": 34, "magnetic_order": "antiferromagnetic"}, "notes_on_the_results": {"notes": ["Of the 8.13 that the ions add to the mean permittivity, 1.69 comes from the vibration at 508 cm⁻¹ (kinetic energy 80% O and 12% Ir), 1.54 from that at 324 cm⁻¹ (79% O and 15% Ir) and 1.24 from that at 577 cm⁻¹ (96% O). The lowest vibration that adds 0.1 or more is at 107 cm⁻¹ (47% Ir, 42% Sb and 10% O), and adds 0.12. The polar vibrations' mean frequency, weighted by what each adds and taken over inverse squares, is 311 cm⁻¹.", "The lowest optical vibration's kinetic energy is 47% Ir, 42% Sb and 10% O, and the highest one's 99% O.", "Where the gap without exact exchange is narrow or closed, as it is here, HSE06's electronic permittivity can be far off.", "Whether it has a gap depends on its magnetic state, since it is a metal in at least one other that was tried.", "For comparison, the crystal was relaxed again and calculated wholly in PBEsol, with a U of 2.5 eV on Ir and 6.2 eV on Ni. Its volume there is 0.4% larger. Its gap on the k-mesh is then 0.58 eV. That gives a mean electronic permittivity of 9.62 and a static one of 17.9, with the lowest vibration at 103 cm⁻¹. That relaxation, and any run in PBEsol with phonons or Berry phases, count in this record's times, but not in its values.", "The remaining notes are on the crystal's structure and ground state.", "The crystal has moments on Ir, which has no U, and in our tests on such compounds the gap in r²SCAN+U was typically a third of HSE06's."]}, "run_times": {"this_property": ["r²SCAN+U finite-difference Γ-point phonons with their ground state (36 atoms, 100 k-points, spin-polarised): 54 min on 16 vCPUs (Intel Xeon).", "r²SCAN+U single point with Berry-phase polarisation, 22 runs (36 atoms, 6×6×6 k-mesh, spin-polarised): 33 s to 7.4 min each on 16 vCPUs, summing to 61 min.", "HSE06 single point (36 atoms, 32 k-points, spin-polarised): 89 s on 16 vCPUs (AMD EPYC).", "HSE06 DFPT permittivity and Born charges with their ground state (36 atoms, 32 k-points, further k-points of its own for the field's response, spin-polarised): 9.4 min on 32 vCPUs (Intel Xeon).", "PBEsol+U single point, 2 runs (36 atoms, 32 k-points, spin-polarised): 24 to 35 s each on 4 vCPUs (AMD EPYC).", "PBEsol+U single point, 2 runs (36 atoms, spin-polarised): 20 s (100 k-points) and 23 s (128 k-points) on 16 vCPUs (AMD EPYC).", "PBEsol+U search for the lowest filling of the orbitals (36 atoms, 9 k-points, spin-polarised, light settings): 56 s on 4 vCPUs (AMD EPYC).", "PBEsol+U relaxation (36 atoms, 75 k-points, spin-polarised, 6 steps): 31 s on 16 vCPUs (AMD EPYC).", "PBEsol+U single point with band energies, 2 runs (36 atoms, 100 k-points, spin-polarised): 29 s (bands at 16 k-points) and 47 s (bands at 39 k-points) on 16 vCPUs (AMD EPYC).", "PBEsol+U DFPT Γ-point phonons, permittivity and Born charges with their ground state (36 atoms, 100 k-points, further k-points of its own for the field's response, spin-polarised): 15 min on 16 vCPUs (Intel Xeon).", "Together these used 41 vCPU-hours."]}}